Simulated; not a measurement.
{"reaction": "TeH(OtBu) → TeH(OH) + Me2C=CH2", "what": "Loss of an alkene from OtBu in (tert-butoxo)hydridotellurium, in the gas", "ligands": {"OtBu": "tert-butoxo", "OH": "hydroxo"}, "about": "Each species is calculated as one uncharged molecule in vacuum, in its lowest form found, whatever its form in a real solid, liquid or vapour. Molecules are chosen to fill series, and some have never been made.", "series": ["Loss of an alkene from OtBu in MH(OtBu), in the gas", "Loss of an alkene from X in TeHX, in the gas"], "method": {"program": "Our DFT code, in Gaussian basis sets, with all electrons and scalar relativity (X2C).", "structures": "Shapes, conformers and spins were searched with the learned potential OrbMol-v2. The lowest few of each spin were then relaxed in PBE0-D3(BJ), which also gave the harmonic vibrations. That used x2c-TZVPPall on C and H, and the energies' basis on other atoms.", "energies": "Single points on those structures, each with a search for lower electronic states, in x2c-TZVPPall (quadruple zeta from K on) with added diffuse functions, and with no counterpoise correction. Open shells are unrestricted, and so is a singlet where that lowers it. Each species has the spin that is lowest in ωB97M-V, which is the main method. ωB97M(2) is a double hybrid.", "CCSD(T)": "On restricted Hartree–Fock orbitals, in x2c-TZVPPall, plus MP2's change on going to x2c-QZVPPall with added diffuse functions. Hf to Hg instead have cc-pwCVTZ-PP and cc-pwCVQZ-PP, with core potentials. The valence is correlated, with any shells just under it, and the rest is frozen. It isn't extrapolated to a complete basis.", "ωB97M-V in PySCF": "A repeat in a second code, PySCF, on the same structures, in def2-TZVPPD, which has core potentials beyond Kr and otherwise no relativity.", "thermal_terms": "An ideal gas at 1 bar, of rigid rotors with PBE0-D3(BJ)'s unscaled harmonic vibrations. The entropy of modes under about 100 cm⁻¹ is damped by Grimme's formula. Only one conformer counts, so entropies and free energies of floppy molecules are rough. All the methods share these terms, and the spin–orbit shift.", "charges_and_bond_orders": "Intrinsic charges and spin populations come from our DFT code's own form of intrinsic atomic orbitals, and bond orders are Wiberg–Mayer indices in similar orbitals.", "spin_orbit_coupling": "Its shift is that of self-consistent two-component PBE0, in a triple-zeta basis with spin–orbit core potentials on heavy atoms. A light degenerate radical has its first-order lowering instead, and a free F, Cl or Br atom has its hydride's shift plus that lowering (an atom's from our DFT code's built-in PBE atom)."}, "check_against_measurements": "This kind of step is unchecked, as the check had no such case. On 16 measured enthalpies of reductive elimination (of H2, CH4, SiH4 or a halogen, mostly from groups 13 and 14), ωB97M-V is off by a mean of 11 kJ/mol (3.7%), and passes the marks that were set beforehand.", "check_of_the_search": "Of 139 random reactions that were searched again, with 2.5 times the effort and other random starts, 0 of 263 species and 2 of 32 saddles came out over 4 kJ/mol lower. The largest fall in a barrier was 41 kJ/mol (13%). The reaction enthalpies moved by a mean of 0.1 kJ/mol (0.04%). That leaves out 1 whose repeat hadn't ended.", "products_less_reactants": {"enthalpy_at_298_K_kJ_per_mol": {"ωB97M-V": 66.4, "PBE0-D3(BJ)": 71.9, "r²SCAN-D4": 69.6, "ωB97M(2)": 71.1, "CCSD(T)": 68.0, "ωB97M-V in PySCF": 67.3}, "agreement": "The 6 values agree on its sign. They span 6 kJ/mol, or 8% of ωB97M-V's.", "its_parts_kJ_per_mol": {"ωB97M-V electronic energy": 74.5, "spin–orbit shift": -0.1, "PBE0-D3(BJ) zero-point energy": -10.9, "heating to 298 K": 2.9}, "PBE0-D3(BJ)_entropy_at_298_K_J_per_mol_K": 176, "ωB97M-V_Gibbs_energy_at_1_bar_kJ_per_mol": {"298 K": 14, "500 K": -22, "700 K": -57}, "D3(BJ)_dispersion's_part_of_PBE0's_value_kJ_per_mol": 14.2}, "barrier": {"path": "One step, in the reactant's spin, in which a hydrogen moves from the alkyl group's second carbon to the ligand's donor atom, whose bond to that group breaks. No other mechanism was searched, and one may be faster.", "search": "It's the lowest found in 24 tries with the learned potential OrbMol-v2, refined in PBE0-D3(BJ). Only the potential's own saddle, which lies close by, was followed downhill to both sides.", "check_against_measurements": "This kind of step is unchecked, as the check had no such case. A check on 9 measured activation energies (of β-hydride elimination from alkyls of B, Al and Ga, and of the decay of SiH4, Si2H6 and GeH4) missed its marks, as only 5 gave a saddle in PBE0. With ωB97M-V added for such saddles, 9 of the same cases give one, and ωB97M-V is off by a mean of 10 kJ/mol (6.3%), and most on Si2H6, whose saddle lies under its products. Its changes between like molecules are 83% off, and too few are clear for a verdict.", "from_the_separate_reactants_to_the_saddle_without_tunnelling": {"enthalpy_at_298_K_kJ_per_mol": {"ωB97M-V": 226.1, "PBE0-D3(BJ)": 209.5, "r²SCAN-D4": 188.4, "ωB97M(2)": 224.8, "CCSD(T)": 227.2, "ωB97M-V in PySCF": 227.0}, "agreement": "The 6 values agree on its sign. They span 39 kJ/mol, or 17% of ωB97M-V's.", "its_parts_kJ_per_mol": {"ωB97M-V electronic energy": 245.2, "spin–orbit shift": 0.6, "PBE0-D3(BJ) zero-point energy": -21.2, "heating to 298 K": 1.6}, "PBE0-D3(BJ)_entropy_at_298_K_J_per_mol_K": 15, "ωB97M-V_Gibbs_energy_at_1_bar_kJ_per_mol": {"298 K": 222, "500 K": 220, "700 K": 217}, "D3(BJ)_dispersion's_part_of_PBE0's_value_kJ_per_mol": 2.0}, "saddle_in_PBE0-D3(BJ)": {"imaginary_wavenumber_cm⁻¹": 1390, "breaking": [{"bond": "C–H", "length_Å": 1.306, "order": 0.46}, {"bond": "O–C", "length_Å": 2.104, "order": 0.32}], "forming": [{"bond": "O–H", "length_Å": 1.307, "order": 0.35}], "moving_hydrogen's_intrinsic_charge_e": 0.32, "centre's_intrinsic_charge_e": 0.41, "atoms_Å": "Te 0.000 0.000 0.000; H 1.556 0.547 -0.280; C -1.653 2.621 -2.991; C -1.587 3.108 -1.670; C -2.790 3.111 -0.800; C -0.408 3.880 -1.206; O -0.886 1.169 -1.254; H -0.912 2.977 -3.699; H -2.633 2.398 -3.400; H -1.180 1.517 -2.480; H -3.507 2.354 -1.112; H -3.272 4.093 -0.879; H -2.526 2.952 0.245; H -0.634 4.950 -1.296; H 0.472 3.667 -1.810; H -0.186 3.675 -0.158"}}, "rates": {"method": "Transition-state theory for this one path, with no tunnelling or recrossing. It's capped where the step or its reverse would outrun the collisions of hard spheres 5 Å across. It's the forward rate alone, in the high-pressure limit, so a small molecule at a reactor's pressure can be far slower, and a surface far faster. The rates aren't checked against measurements, and an error of 10 kJ/mol changes one 8-fold at 300 °C. The methods share their entropies, whose error can be tenfold too, and isn't in the spread.", "200 °C": {"log10_of_the_rate_per_s": {"ωB97M-V": -11.3, "PBE0-D3(BJ)": -9.4, "r²SCAN-D4": -7.1, "ωB97M(2)": -11.1, "CCSD(T)": -11.4}, "spread_across_methods_in_powers_of_ten": 4.3, "in_ωB97M-V": {"set_by": "the saddle", "ΔH_kJ_per_mol": 227, "log10_of_the_prefactor_of_exp(−ΔH/RT)_per_s": 13.8}}, "300 °C": {"log10_of_the_rate_per_s": {"ωB97M-V": -6.9, "PBE0-D3(BJ)": -5.3, "r²SCAN-D4": -3.4, "ωB97M(2)": -6.7, "CCSD(T)": -7.0}, "spread_across_methods_in_powers_of_ten": 3.5, "in_ωB97M-V": {"set_by": "the saddle", "ΔH_kJ_per_mol": 227, "log10_of_the_prefactor_of_exp(−ΔH/RT)_per_s": 13.8}}, "400 °C": {"log10_of_the_rate_per_s": {"ωB97M-V": -3.7, "PBE0-D3(BJ)": -2.5, "r²SCAN-D4": -0.8, "ωB97M(2)": -3.6, "CCSD(T)": -3.8}, "spread_across_methods_in_powers_of_ten": 3.0, "in_ωB97M-V": {"set_by": "the saddle", "ΔH_kJ_per_mol": 227, "log10_of_the_prefactor_of_exp(−ΔH/RT)_per_s": 13.9}}}, "species": [{"species": "TeH(OtBu)", "name": "(tert-butoxo)hydridotellurium", "formula": "C4H10OTe", "spin": "singlet", "starts_relaxed": {"by the learned potential": 32, "by DFT, until clearly higher": 1}, "in_PBE0-D3(BJ)": {"bonds_to_the_centre": [{"ligand": "H", "count": 1, "distances_Å": {"Te–H": 1.668}, "bond_order": 0.96, "relaxed_force_constant_N_per_m": 259, "ligand's_intrinsic_charge_e": -0.04}, {"ligand": "OtBu", "count": 1, "distances_Å": {"Te–O": 1.958}, "bond_order": 0.82, "relaxed_force_constant_N_per_m": 308, "ligand's_intrinsic_charge_e": -0.41}], "angles_degrees": {"H–Te–O": [96]}, "centre's_charge_e": {"intrinsic": 0.44, "Bader": 0.78}, "dipole_moment_D": 1.36, "highest_filled_level_eV": -6.19, "orbital_gap_eV": 4.69, "zero_point_energy_kJ_per_mol": 346.5, "entropy_at_298_K_J_per_mol_K": 386, "strongest_harmonic_infrared_bands_[cm⁻¹,km/mol]": [[915, 43], [1207, 104], [1389, 52], [2103, 64], [3140, 63]], "atoms_Å": "Te 0.000 0.000 0.000; H -0.318 -1.013 -1.286; C -1.802 1.726 -2.311; C -1.970 2.067 -0.841; C -3.418 2.420 -0.535; C -1.047 3.201 -0.433; O -1.737 0.904 -0.023; H -2.059 2.584 -2.934; H -2.451 0.893 -2.585; H -0.768 1.451 -2.531; H -4.074 1.592 -0.805; H -3.720 3.304 -1.098; H -3.539 2.624 0.529; H -1.269 4.103 -1.006; H -0.003 2.936 -0.617; H -1.169 3.426 0.628"}}, {"species": "TeH(OH)", "name": "hydrido(hydroxo)tellurium", "formula": "H2OTe", "spin": "singlet", "starts_relaxed": {"by the learned potential": 24, "by DFT, until clearly higher": 3}, "in_PBE0-D3(BJ)": {"bonds_to_the_centre": [{"ligand": "H", "count": 1, "distances_Å": {"Te–H": 1.667}, "bond_order": 0.96, "relaxed_force_constant_N_per_m": 261, "ligand's_intrinsic_charge_e": -0.03}, {"ligand": "OH", "count": 1, "distances_Å": {"Te–O": 1.964}, "bond_order": 0.84, "relaxed_force_constant_N_per_m": 325, "ligand's_intrinsic_charge_e": -0.42}], "angles_degrees": {"H–Te–O": [95]}, "centre's_charge_e": {"intrinsic": 0.45, "Bader": 0.78}, "dipole_moment_D": 1.42, "highest_filled_level_eV": -6.46, "orbital_gap_eV": 4.57, "zero_point_energy_kJ_per_mol": 52.3, "entropy_at_298_K_J_per_mol_K": 272, "strongest_harmonic_infrared_bands_[cm⁻¹,km/mol]": [[392, 68], [616, 62], [1030, 48], [2110, 64], [3883, 104]], "atoms_Å": "Te 0.000 0.000 0.000; H -1.595 0.044 0.483; O 0.729 -0.333 1.793; H 0.894 0.516 2.210"}}, {"species": "Me2C=CH2", "name": "isobutene", "formula": "C4H8", "smiles": "C=C(C)C", "spin": "singlet"}], "run_times": ["search over shapes, conformers and spins, with the learned potential OrbMol-v2, 3 runs (4 to 16 atoms): 18 to 95 s each on 4 vCPUs (AMD EPYC, Intel Xeon).", "PBE0-D3(BJ) relaxations and vibrations, in our DFT code (16 atoms): 130 s on 8 vCPUs (AMD EPYC).", "single points in four functionals, with PBE0's charges and bond orders, in our DFT code, 2 runs (16 atoms): 107 to 174 s each on 8 vCPUs (AMD EPYC).", "PBE0-D3(BJ) relaxations and vibrations, in our DFT code, 2 runs (4 to 12 atoms): 16 to 65 s each on 4 vCPUs (AMD EPYC).", "single points in four functionals, with PBE0's charges and bond orders, in our DFT code, 2 runs (4 to 12 atoms): 40 to 53 s each on 4 vCPUs (AMD EPYC).", "PBE0 single points without and with spin–orbit coupling, in our DFT code, 4 runs (4 to 16 atoms): 4 to 19 s each on 4 vCPUs (AMD EPYC).", "CCSD(T) in a triple-zeta basis, and MP2 in a quadruple-zeta one, in our DFT code, 2 runs (16 atoms): 132 to 256 s each on 16 vCPUs (AMD EPYC, Intel Xeon).", "CCSD(T) in a triple-zeta basis, and MP2 in a quadruple-zeta one, in our DFT code (4 atoms): 12 s on 4 vCPUs (AMD EPYC).", "CCSD(T) in a triple-zeta basis, and MP2 in a quadruple-zeta one, in our DFT code (12 atoms): 16 s on 8 vCPUs (AMD EPYC).", "search for the saddle point, with the learned potential OrbMol-v2 (16 atoms): 262 s on 4 vCPUs (AMD EPYC).", "PBE0-D3(BJ) saddle search and vibrations, in our DFT code (16 atoms): 117 s on 8 vCPUs (AMD EPYC)."]}